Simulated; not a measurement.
{"formula": "Mg5Ga4Al4", "space_group": "I4/m", "property": "optical response and colour of a metal", "method": {"name": "r²SCAN", "program": "dft", "known_error": "In our tests on 21 metals, its reflectance near 633 nm missed the measured one by 4 percentage points in the median, but by 19 to 28 in copper, TiN and AuAl₂, and in an earlier test by 38 in VN."}, "notes": ["The spectrum is that of independent particles, without local fields or spin–orbit coupling. The free electrons' damping isn't calculated, but taken as 0.1 eV. The transitions between bands are smeared by 0.1 eV, and their lifetimes, which would smooth peaks and dips, are left out.", "A reflectance is a flat surface's at normal incidence, and the colour is that of its mirror reflection in daylight. They and ε are means over polarisations. The film is free-standing and has that mean ε, and the sunlight is AM1.5G. The sphere is far smaller than the wavelength, and a value for a range is a mean over photon energy. The dip is the lowest clear local minimum from 390 to 750 nm, and its place is only rough.", "The lowest plasmon is taken as the first energy at which ε₁ rises through zero with an ε₂ under 2, or under 5 if that zero is sharp. The strongest peak of energy loss can lie far higher. Over 8 eV ε₁ often grazes zero, so the plasmon can be many eV wide, and another zero could have counted. Its energy hasn't been tested against measurement."], "values": {"unscreened_plasma_energy_of_free_electrons_eV": 5.58, "least_unscreened_plasma_energy_over_polarisations_eV": 5.03, "polarisation_of_plasmon_and_onset": "along c", "lowest_plasmon_eV": 13.69, "interband_onset_eV": null, "reflectance_percent": {"450 nm": 77, "550 nm": 75, "633 nm": 69, "650 nm": 70}, "permittivity_at_633_nm": {"ε1": -14, "ε2": 38}, "dip_in_reflectance": {"wavelength_nm": 630, "reflectance_percent": 69}, "interband_ε2": {"0.5 eV": 90, "0.75 eV": 65, "1 eV": 58, "1.25 eV": 51, "1.5 eV": 47, "2 eV": 38, "3 eV": 15, "5 eV": 2.7}, "plasmonic_quality_−ε1/ε2_at_633_nm": 0.35, "colour_CIELAB": {"L*": 89, "a*": -2, "b*": -2, "C*": 3}, "sunlight_absorbed_by_an_opaque_piece_percent": 26, "daylight_through_a_10_nm_film_percent": 9, "width_of_hyperbolic_range_eV": 0.0, "absorption_of_a_small_sphere_in_water_um2_per_um3": {"400 to 700 nm": 7.0, "700 to 1350 nm": 2.8}, "mean_interband_ε2_from_800_to_2500_nm": 59}, "structure": {"cell": {"a": 11.032, "c": 3.995}, "sites": [["Mg", "2a", 0, 0, 0], ["Mg", "8h", 0.2963, 0.3707, 0], ["Ga", "8h", 0.062, 0.2452, 0], ["Al", "8h", 0.1014, 0.5825, 0]], "relaxed_in": "r²SCAN", "starting_structure": "a calculated one from the Alexandria database"}, "ground_state": {"method": "r²SCAN", "program": "dft", "energy_above_hull_meV_per_atom": 28, "magnetic_order": "none"}, "notes_on_the_results": {"notes": ["The free electrons' plasma energy is 5.58 eV (5.0 across c and 6.5 along c). The plasmon is given for light polarised along c, where the crystal conducts best. That polarisation's ε₁ first rises through zero at 1.99 eV, but with an ε₂ of 33 that is too damped to count as a plasmon. The lowest zero that is sharp, or has little loss, is the plasmon at 13.69 eV.", "For light polarised along c, the ε₂ of the transitions between bands is already over 1 at 0.3 eV, the lowest energy that is looked at, so no onset is given. A clear window, in which it stays under 1 just above the plasmon, is looked for only where the plasmon lies under 5 eV.", "At 633 nm, by axis, ε is −19 + 42i across c and −2.3 + 31i along c. Depending on the polarisation, it reflects 73% across c and 62% along c, a contrast of 11 points.", "The absorption of a small sphere of it in water has no strong, clear peak between 0.5 and 5 eV, but rises to 58 μm² per μm³ by 5 eV. The sphere's plasmon needs ε₁ near −3.5 and a small ε₂.", "From 1.99 eV to 2.08 eV, ε₁ is negative for one polarisation and positive for another. But to count as hyperbolic it has to be larger in size than ε₂ in both, and no such range is 0.05 eV wide. Within that stretch it comes nearest at 2.04 eV, where ε is −21 + 40i across c and 2.3 + 39i along c."]}, "run_times": {"this_property": ["r²SCAN single point with independent-particle optics (13 atoms, 324 k-points, 162-point k-mesh for the optics, 131 bands, k·p interpolation between the k-points): 1.8 min on 4 vCPUs (AMD EPYC)."]}}